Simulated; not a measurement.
{"formula": "Ca2InGe", "space_group": "Amm2", "property": "relaxed structure and formation energy", "method": {"name": "r²SCAN", "program": "dft", "known_error": "On alloys and other crystals with few anions or none in our tests, it missed measured formation enthalpies by 0.05 eV per atom and volumes by 1.5% on average. Its competing phases and elements may have used any of our builds. Put on one zero, their energies agreed within 0.13 meV per atom in nine of ten, but about one magnetic run in fifty ended in another state."}, "notes": ["A learned potential took the relaxation's first steps, and DFT finished it. No distortion of lower symmetry was looked for, except any that an order of spins or orbitals brings, so the crystal may be unstable against one.", "The hull is built from a list of measured and predicted phases of these elements, in the same method. Most of those were relaxed by a learned potential and then loosely by DFT, which in a few left the potential's cell as it was.", "The states at the Fermi level are averaged over about 0.1 eV.", "A label such as Ca1 counts that element's sites, in the structure's order.", "The formation energy is relative to fcc Ca, tetragonal In and diamond Ge.", "Our list of phases has no other structure of this formula, so none was compared."], "values": {"formation_energy_eV_per_atom": -0.665, "energy_above_hull_meV_per_atom": 18, "cohesive_energy_eV_per_atom": 3.28, "band_gap_eV": 0.0, "states_at_fermi_level_per_eV_per_atom": 0.23, "unenhanced_sommerfeld_coefficient_mJ_per_K2_per_mol_of_atoms": 0.54, "density_g_per_cm3": 3.99, "volume_Å3_per_atom": 27.83, "magnetic_order": "none", "dimensions_of_bonding": 3, "is_polar": true, "nearest_neighbours_Å": {"In–Ge": 2.75, "Ca–Ge": 3.16}, "neighbours": {"Ca1": "4 Ge at 3.20 Å, 3 In (2 at 3.28 and 1 at 3.30 Å) and 6 Ca (2 at 3.84 and 4 at 4.01 Å)", "Ca2": "3 Ge (1 at 3.16 and 2 at 3.39 Å), 4 In at 3.24 Å and 6 Ca (2 at 3.84 and 4 at 4.01 Å)", "In": "2 Ge at 2.75 Å (103° apart) and 7 Ca (4 at 3.24, 2 at 3.28 and 1 at 3.30 Å)", "Ge": "2 In at 2.75 Å (103° apart) and 7 Ca (1 at 3.16, 4 at 3.20 and 2 at 3.39 Å)"}, "lowest_mixture_of_other_formulas": [{"formula": "Ca2Ge", "space_group": "Pnma", "share_of_atoms": 0.375, "formation_energy_eV_per_atom": -0.723, "structure_is_from": "the Materials Project"}, {"formula": "CaIn2", "space_group": "P6_3/mmc", "share_of_atoms": 0.375, "formation_energy_eV_per_atom": -0.594, "structure_is_from": "the Materials Project"}, {"formula": "CaGe", "space_group": "Cmcm", "share_of_atoms": 0.25, "formation_energy_eV_per_atom": -0.757, "structure_is_from": "the Materials Project"}], "energy_above_that_mixture_meV_per_atom": 18}, "structure": {"cell": {"a": 4.319, "b": 4.548, "c": 11.336}, "sites": [["Ca", "2a", 0, 0, 0], ["Ca", "2b", 0.5, 0, 0.2796], ["In", "2a", 0, 0, 0.709], ["Ge", "2b", 0.5, 0, 0.5581]], "relaxed_in": "r²SCAN", "before_relaxation": {"source": "a calculated one from the Open Quantum Materials Database", "space_group": "Amm2", "cell": {"a": 4.343, "b": 4.56, "c": 11.382}, "sites": [["Ca", "2a", 0, 0, 0], ["Ca", "2b", 0.5, 0, 0.2797], ["In", "2a", 0, 0, 0.7108], ["Ge", "2b", 0.5, 0, 0.5571]]}}, "notes_on_the_results": {"notes": ["No moments survive from a start with parallel spins."]}, "run_times": {"relaxation_and_ground_state": ["The learned potential PET-MAD, first guess at the structure, which DFT may not use (4 atoms): 14 s on 4 vCPUs (AMD EPYC).", "r²SCAN single point, 3 runs (4 atoms): from 7 s (270 k-points, light settings) to 10 s (270 k-points, spin-polarised, light settings) on 4 vCPUs (AMD EPYC), summing to 26 s.", "r²SCAN relaxation (4 atoms, 320 k-points, 5 steps): 17 s on 4 vCPUs (AMD EPYC).", "r²SCAN relaxation (4 atoms, 1,944 k-points, 5 steps): 25 s on 16 vCPUs (AMD EPYC).", "r²SCAN single point with band energies (4 atoms, 400 k-points, bands at 304 k-points): 20 s on 4 vCPUs (AMD EPYC).", "Together these used 12 vCPU-minutes."]}}